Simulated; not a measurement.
{"material": "amorphous Al₀.₉Lu₀.₁O₁.₅ on GaN", "family": "amorphous insulators on GaN and silicon carbide", "design": {"channel": "GaN", "host": "Al", "guest": "Lu", "share": 0.1, "nitrogen": 0}, "what": "one periodic stack of amorphous Al₀.₉Lu₀.₁O₁.₅ and GaN(0001), with two interfaces", "formula": "Al45Ga120Lu5H18N120O84", "method": "Quenched from the melt with the learned potential PET-MAD, and partly relaxed in r²SCAN with the channel's inner planes held. The barriers use this stack's line-up, HSE06 edges for the channel, and dielectric-dependent PBE0 edges for the vibrating glass. The channel is two mirrored halves, whose backs are capped with hydrogen and face each other across a gap.", "check_against_measurements": {"summary": "Barriers for holes were compared with 18 photoemission values from three groups, mostly of simple oxides on GaN. A change of insulator within one group's values was 0.63 eV off, against 1.03 eV for predicting no change, but among the metal oxides alone it was hardly better than predicting no change. Barriers for electrons failed the same check (1.6 eV off, no better than no change), and oxynitrides, the interface's own dipole and the other properties are unchecked.", "properties": {"barrier for holes": {"bar": "missed, with an error in a change of 0.63 eV, where 0.5 was allowed and predicting no change gives 1.03", "least_change_taken_as_resolved": "0.65 eV"}}, "failed": {"barrier for electrons": "an error in a change of 1.63 eV, against a bar of 0.50 and 1.60 for predicting no change"}}, "known_limit": "Against 12 measured cases on GaN and SiC, ten of this method's conduction edges were within about 0.8 eV, as often high as low. MgO's was about 3 eV too low, and that of an oxide of Al and Ti 1.5 eV too high. So a change in the barrier for electrons between insulators was no better than predicting none.", "caveats": ["By our own rule, a cell is partly crystallised if its cations' strongest Bragg peak is over half a perfect crystal's. Glassy ones have 0.15 to 0.4 of it, and some lie between.", "The hybrid's gaps of these glasses can miss those of real films by about 2 eV either way. Silica's is 9.9 eV against a measured 8.9 (Afanas'ev and Stesmans, 2000), and MgO's barriers on GaN are 2.3 eV for holes and 0.1 for electrons, against a measured 1.2 and 2.8 (Supardan and colleagues, 2019)."], "against_photoemission": "This very pair wasn't compared. In the check's Al₂O₃ on GaN, the insulator's conduction edge over the channel's valence edge is 0.13 eV above the median of 3 series of measurements (whose values span 0.8 eV), and the barrier for holes is within 0.1 eV of the median of 2 series of measurements (whose values span 0.8 eV). This design may miss by another amount.", "quench_ps": 13.8, "partly_crystallised": false, "strongest_bragg_peak_of_the_cations": 0.169, "barriers_ev": {"electrons": 2.502, "holes": 1.181}, "r2scan_gap_at_one_k_point_ev": 1.806, "largest_force_left_ev_angstrom": 0.109, "structure_from_learned_potential": {"lattice_angstrom": [[9.567, 5.524, 0.0], [-9.567, 5.524, 0.0], [0.0, 0.0, 45.355]], "sites_fractional": [["Ga", 0.0028, 0.4996, 0.6162], ["Ga", 0.1634, 0.8298, 0.6218], ["Ga", 0.0019, 0.0004, 0.6145], ["Ga", 0.1687, 0.3356, 0.6147], ["Ga", 0.34, 0.6729, 0.6203], ["Ga", 0.3354, 0.1734, 0.6163], ["Ga", 0.507, 0.5047, 0.6186], ["Ga", 0.6704, 0.8389, 0.6163], ["Ga", 0.5076, 0.0014, 0.6216], ["Ga", 0.6588, 0.3291, 0.624], ["Ga", 0.8341, 0.6743, 0.6161], ["Ga", 0.8347, 0.1693, 0.6186], ["N", 0.1695, 0.6695, 0.6052], ["N", 0.3345, 0.9992, 0.6087], ["N", 0.1677, 0.1677, 0.602], ["N", 0.3382, 0.504, 0.6053], ["N", 0.5039, 0.8395, 0.6039], ["N", 0.5048, 0.3363, 0.6041], ["N", 0.6665, 0.6712, 0.6027], ["N", 0.8384, 0.0074, 0.6028], ["N", 0.6679, 0.171, 0.606], ["N", 0.8298, 0.4985, 0.6074], ["N", 0.0065, 0.835, 0.6031], ["N", 0.9991, 0.3336, 0.603], ["Ga", 0.1679, 0.6679, 0.5618], ["Ga", 0.3336, 0.9989, 0.5627], ["Ga", 0.1669, 0.1667, 0.5599], ["Ga", 0.3352, 0.5018, 0.5616], ["Ga", 0.5003, 0.8346, 0.5614], ["Ga", 0.502, 0.3343, 0.5614], ["Ga", 0.666, 0.6672, 0.5605], ["Ga", 0.8337, 0.0014, 0.5604], ["Ga", 0.6664, 0.1676, 0.5625], ["Ga", 0.8313, 0.4983, 0.5623], ["Ga", 0.0016, 0.8332, 0.5606], ["Ga", 0.9989, 0.3325, 0.5604], ["N", 0.0, 0.5, 0.5473], ["N", 0.1667, 0.8333, 0.5473], ["N", 0.0, 0.0, 0.5473], ["N", 0.1667, 0.3333, 0.5473], ["N", 0.3333, 0.6667, 0.5473], ["N", 0.3333, 0.1667, 0.5473], ["N", 0.5, 0.5, 0.5473], ["N", 0.6667, 0.8333, 0.5473], ["N", 0.5, 0.0, 0.5473], ["N", 0.6667, 0.3333, 0.5473], ["N", 0.8333, 0.6667, 0.5473], ["N", 0.8333, 0.1667, 0.5473], ["Ga", 0.0, 0.5, 0.5041], ["Ga", 0.1667, 0.8333, 0.5041], ["Ga", 0.0, 0.0, 0.5041], ["Ga", 0.1667, 0.3333, 0.5041], ["Ga", 0.3333, 0.6667, 0.5041], ["Ga", 0.3333, 0.1667, 0.5041], ["Ga", 0.5, 0.5, 0.5041], ["Ga", 0.6667, 0.8333, 0.5041], ["Ga", 0.5, 0.0, 0.5041], ["Ga", 0.6667, 0.3333, 0.5041], ["Ga", 0.8333, 0.6667, 0.5041], ["Ga", 0.8333, 0.1667, 0.5041], ["N", 0.1667, 0.6667, 0.49], ["N", 0.3333, 1.0, 0.49], ["N", 0.1667, 0.1667, 0.49], ["N", 0.3333, 0.5, 0.49], ["N", 0.5, 0.8333, 0.49], ["N", 0.5, 0.3333, 0.49], ["N", 0.6667, 0.6667, 0.49], ["N", 0.8333, 1.0, 0.49], ["N", 0.6667, 0.1667, 0.49], ["N", 0.8333, 0.5, 0.49], ["N", 0.0, 0.8333, 0.49], ["N", 1.0, 0.3333, 0.49], ["Ga", 0.1667, 0.6667, 0.4468], ["Ga", 0.3333, 1.0, 0.4468], ["Ga", 0.1667, 0.1667, 0.4468], ["Ga", 0.3333, 0.5, 0.4468], ["Ga", 0.5, 0.8333, 0.4468], ["Ga", 0.5, 0.3333, 0.4468], ["Ga", 0.6667, 0.6667, 0.4468], ["Ga", 0.8333, 1.0, 0.4468], ["Ga", 0.6667, 0.1667, 0.4468], ["Ga", 0.8333, 0.5, 0.4468], ["Ga", 0.0, 0.8333, 0.4468], ["Ga", 1.0, 0.3333, 0.4468], ["N", 0.0, 0.5, 0.4327], ["N", 0.1667, 0.8333, 0.4327], ["N", 0.0, 0.0, 0.4327], ["N", 0.1667, 0.3333, 0.4327], ["N", 0.3333, 0.6667, 0.4327], ["N", 0.3333, 0.1667, 0.4327], ["N", 0.5, 0.5, 0.4327], ["N", 0.6667, 0.8333, 0.4327], ["N", 0.5, 0.0, 0.4327], ["N", 0.6667, 0.3333, 0.4327], ["N", 0.8333, 0.6667, 0.4327], ["N", 0.8333, 0.1667, 0.4327], ["Ga", 0.0, 0.5, 0.3896], ["Ga", 0.1667, 0.8333, 0.3896], ["Ga", 0.0, 0.0, 0.3896], ["Ga", 0.1667, 0.3333, 0.3896], ["Ga", 0.3333, 0.6667, 0.3896], ["Ga", 0.3333, 0.1667, 0.3896], ["Ga", 0.5, 0.5, 0.3896], ["Ga", 0.6667, 0.8333, 0.3896], ["Ga", 0.5, 0.0, 0.3896], ["Ga", 0.6667, 0.3333, 0.3896], ["Ga", 0.8333, 0.6667, 0.3896], ["Ga", 0.8333, 0.1667, 0.3896], ["N", 0.1667, 0.6667, 0.3755], ["N", 0.3333, 1.0, 0.3755], ["N", 0.1667, 0.1667, 0.3755], ["N", 0.3333, 0.5, 0.3755], ["N", 0.5, 0.8333, 0.3755], ["N", 0.5, 0.3333, 0.3755], ["N", 0.6667, 0.6667, 0.3755], ["N", 0.8333, 1.0, 0.3755], ["N", 0.6667, 0.1667, 0.3755], ["N", 0.8333, 0.5, 0.3755], ["N", 0.0, 0.8333, 0.3755], ["N", 1.0, 0.3333, 0.3755], ["H", 0.3333, 1.0, 0.353], ["H", 0.1667, 0.1667, 0.353], ["H", 0.3333, 0.5, 0.353], ["H", 0.5, 0.8333, 0.353], ["H", 0.6667, 0.6667, 0.353], ["H", 0.6667, 0.1667, 0.353], ["H", 0.8333, 0.5, 0.353], ["H", 0.0, 0.8333, 0.353], ["H", 1.0, 0.3333, 0.353], ["Ga", 0.0069, 0.5021, 0.0008], ["Ga", 0.165, 0.8276, 0.003], ["Ga", 0.0049, 0.003, 0.0004], ["Ga", 0.1686, 0.336, 0.0005], ["Ga", 0.3426, 0.6644, 0.9983], ["Ga", 0.3315, 0.1657, 0.0004], ["Ga", 0.5011, 0.4965, 0.001], ["Ga", 0.6743, 0.8373, 0.9984], ["Ga", 0.4931, 0.9928, 0.9974], ["Ga", 0.6716, 0.3307, 0.001], ["Ga", 0.8335, 0.6642, 0.0001], ["Ga", 0.8326, 0.162, 0.0022], ["N", 0.1752, 0.665, 0.0144], ["N", 0.3322, 0.998, 0.0142], ["N", 0.1693, 0.1707, 0.0147], ["N", 0.3374, 0.4985, 0.015], ["N", 0.5053, 0.8348, 0.0128], ["N", 0.5031, 0.3294, 0.0139], ["N", 0.6685, 0.6668, 0.013], ["N", 0.8371, 0.9991, 0.0152], ["N", 0.6615, 0.1597, 0.0133], ["N", 0.8379, 0.4999, 0.0144], ["N", 0.998, 0.8312, 0.0142], ["N", 0.9993, 0.3326, 0.0141], ["Ga", 0.1686, 0.6661, 0.0575], ["Ga", 0.3343, 0.0003, 0.0572], ["Ga", 0.167, 0.1674, 0.0574], ["Ga", 0.3339, 0.5002, 0.0575], ["Ga", 0.5009, 0.8338, 0.0563], ["Ga", 0.5001, 0.3326, 0.0573], ["Ga", 0.667, 0.6674, 0.0568], ["Ga", 0.8335, 0.9992, 0.0576], ["Ga", 0.665, 0.1649, 0.057], ["Ga", 0.8342, 0.5003, 0.0575], ["Ga", 0.9993, 0.8333, 0.0575], ["Ga", 0.0003, 0.3334, 0.0574], ["N", 0.0, 0.5, 0.0714], ["N", 0.1667, 0.8333, 0.0714], ["N", 0.0, 0.0, 0.0714], ["N", 0.1667, 0.3333, 0.0714], ["N", 0.3333, 0.6667, 0.0714], ["N", 0.3333, 0.1667, 0.0714], ["N", 0.5, 0.5, 0.0714], ["N", 0.6667, 0.8333, 0.0714], ["N", 0.5, 0.0, 0.0714], ["N", 0.6667, 0.3333, 0.0714], ["N", 0.8333, 0.6667, 0.0714], ["N", 0.8333, 0.1667, 0.0714], ["Ga", 0.0, 0.5, 0.1145], ["Ga", 0.1667, 0.8333, 0.1145], ["Ga", 0.0, 0.0, 0.1145], ["Ga", 0.1667, 0.3333, 0.1145], ["Ga", 0.3333, 0.6667, 0.1145], ["Ga", 0.3333, 0.1667, 0.1145], ["Ga", 0.5, 0.5, 0.1145], ["Ga", 0.6667, 0.8333, 0.1145], ["Ga", 0.5, 0.0, 0.1145], ["Ga", 0.6667, 0.3333, 0.1145], ["Ga", 0.8333, 0.6667, 0.1145], ["Ga", 0.8333, 0.1667, 0.1145], ["N", 0.1667, 0.6667, 0.1286], ["N", 0.3333, 1.0, 0.1286], ["N", 0.1667, 0.1667, 0.1286], ["N", 0.3333, 0.5, 0.1286], ["N", 0.5, 0.8333, 0.1286], ["N", 0.5, 0.3333, 0.1286], ["N", 0.6667, 0.6667, 0.1286], ["N", 0.8333, 1.0, 0.1286], ["N", 0.6667, 0.1667, 0.1286], ["N", 0.8333, 0.5, 0.1286], ["N", 0.0, 0.8333, 0.1286], ["N", 1.0, 0.3333, 0.1286], ["Ga", 0.1667, 0.6667, 0.1718], ["Ga", 0.3333, 1.0, 0.1718], ["Ga", 0.1667, 0.1667, 0.1718], ["Ga", 0.3333, 0.5, 0.1718], ["Ga", 0.5, 0.8333, 0.1718], ["Ga", 0.5, 0.3333, 0.1718], ["Ga", 0.6667, 0.6667, 0.1718], ["Ga", 0.8333, 1.0, 0.1718], ["Ga", 0.6667, 0.1667, 0.1718], ["Ga", 0.8333, 0.5, 0.1718], ["Ga", 0.0, 0.8333, 0.1718], ["Ga", 1.0, 0.3333, 0.1718], ["N", 0.0, 0.5, 0.1859], ["N", 0.1667, 0.8333, 0.1859], ["N", 0.0, 0.0, 0.1859], ["N", 0.1667, 0.3333, 0.1859], ["N", 0.3333, 0.6667, 0.1859], ["N", 0.3333, 0.1667, 0.1859], ["N", 0.5, 0.5, 0.1859], ["N", 0.6667, 0.8333, 0.1859], ["N", 0.5, 0.0, 0.1859], ["N", 0.6667, 0.3333, 0.1859], ["N", 0.8333, 0.6667, 0.1859], ["N", 0.8333, 0.1667, 0.1859], ["Ga", 0.0, 0.5, 0.2291], ["Ga", 0.1667, 0.8333, 0.2291], ["Ga", 0.0, 0.0, 0.2291], ["Ga", 0.1667, 0.3333, 0.2291], ["Ga", 0.3333, 0.6667, 0.2291], ["Ga", 0.3333, 0.1667, 0.2291], ["Ga", 0.5, 0.5, 0.2291], ["Ga", 0.6667, 0.8333, 0.2291], ["Ga", 0.5, 0.0, 0.2291], ["Ga", 0.6667, 0.3333, 0.2291], ["Ga", 0.8333, 0.6667, 0.2291], ["Ga", 0.8333, 0.1667, 0.2291], ["N", 0.1667, 0.6667, 0.2432], ["N", 0.3333, 1.0, 0.2432], ["N", 0.1667, 0.1667, 0.2432], ["N", 0.3333, 0.5, 0.2432], ["N", 0.5, 0.8333, 0.2432], ["N", 0.5, 0.3333, 0.2432], ["N", 0.6667, 0.6667, 0.2432], ["N", 0.8333, 1.0, 0.2432], ["N", 0.6667, 0.1667, 0.2432], ["N", 0.8333, 0.5, 0.2432], ["N", 0.0, 0.8333, 0.2432], ["N", 1.0, 0.3333, 0.2432], ["H", 0.3333, 1.0, 0.2657], ["H", 0.1667, 0.1667, 0.2657], ["H", 0.3333, 0.5, 0.2657], ["H", 0.5, 0.8333, 0.2657], ["H", 0.6667, 0.6667, 0.2657], ["H", 0.6667, 0.1667, 0.2657], ["H", 0.8333, 0.5, 0.2657], ["H", 0.0, 0.8333, 0.2657], ["H", 1.0, 0.3333, 0.2657], ["O", 0.7948, 0.1571, 0.8617], ["O", 0.0085, 0.031, 0.9607], ["O", 0.4374, 0.7748, 0.7796], ["O", 0.861, 0.8341, 0.8159], ["O", 0.1428, 0.9292, 0.7265], ["O", 0.818, 0.5127, 0.6783], ["O", 0.9327, 0.3356, 0.9182], ["Al", 0.7145, 0.4734, 0.7831], ["Al", 0.6429, 0.0707, 0.8849], ["O", 0.5844, 0.8707, 0.7047], ["Al", 0.6606, 0.4801, 0.9454], ["O", 0.0056, 0.1158, 0.9144], ["Al", 0.7808, 0.2603, 0.9389], ["O", 0.3839, 0.6535, 0.9594], ["O", 0.5563, 0.5061, 0.6577], ["O", 0.0272, 0.488, 0.6577], ["Al", 0.9969, 0.6102, 0.6758], ["O", 0.4209, 0.9486, 0.8285], ["O", 0.0149, 0.6873, 0.907], ["Al", 0.0715, 0.2051, 0.8251], ["Al", 0.0889, 0.4331, 0.9361], ["Al", 0.0554, 0.9213, 0.8345], ["Al", 0.405, 0.7648, 0.6941], ["Al", 0.0051, 0.3318, 0.6728], ["O", 0.5957, 0.2832, 0.6649], ["Lu", 0.3531, 0.3125, 0.7914], ["O", 0.651, 0.0688, 0.7789], ["Al", 0.2502, 0.4521, 0.7185], ["O", 0.0924, 0.8241, 0.8054], ["O", 0.4956, 0.5824, 0.802], ["O", 0.6304, 0.1806, 0.7165], ["O", 0.3724, 0.7065, 0.6582], ["O", 0.2734, 0.1456, 0.761], ["O", 0.1302, 0.1504, 0.7066], ["Al", 0.2381, 0.374, 0.8852], ["Al", 0.2898, 0.9732, 0.947], ["Al", 0.3601, 0.8076, 0.8563], ["Al", 0.9791, 0.153, 0.7246], ["Al", 0.5283, 0.9293, 0.8009], ["O", 0.7198, 0.8896, 0.6548], ["O", 0.4846, 0.9005, 0.8854], ["O", 0.1447, 0.8161, 0.9618], ["Lu", 0.2669, 0.5604, 0.7885], ["O", 0.0879, 0.2677, 0.8633], ["O", 0.7431, 0.5248, 0.8206], ["Al", 0.3982, 0.0928, 0.842], ["Al", 0.551, 0.5427, 0.8882], ["O", 0.2177, 0.989, 0.8574], ["Al", 0.6908, 0.8212, 0.725], ["O", 0.7073, 0.8724, 0.9583], ["O", 0.2265, 0.4952, 0.9103], ["O", 0.8402, 0.1884, 0.6615], ["O", 0.0949, 0.5823, 0.7722], ["Al", 0.8578, 0.0293, 0.9409], ["Al", 0.7272, 0.2276, 0.7527], ["Al", 0.1794, 0.831, 0.7026], ["O", 0.9801, 0.0643, 0.7571], ["O", 0.5572, 0.0234, 0.6622], ["O", 0.6224, 0.4477, 0.9064], ["O", 0.3124, 0.4435, 0.7547], ["Al", 0.7945, 0.6828, 0.8383], ["O", 0.7002, 0.3489, 0.9593], ["O", 0.02, 0.0069, 0.6559], ["O", 0.3926, 0.1657, 0.7009], ["Al", 0.0178, 0.6451, 0.7988], ["O", 0.3694, 0.4017, 0.7041], ["Al", 0.9949, 0.6062, 0.8678], ["O", 0.1195, 0.7843, 0.6636], ["O", 0.031, 0.5317, 0.9592], ["O", 0.5092, 0.6233, 0.9154], ["Al", 0.7136, 0.5976, 0.6802], ["O", 0.7458, 0.3313, 0.7856], ["Al", 0.4945, 0.4758, 0.7353], ["O", 0.8288, 0.6299, 0.9578], ["O", 0.825, 0.4449, 0.8727], ["Al", 0.1532, 0.17, 0.6687], ["Al", 0.4616, 0.3398, 0.6796], ["Al", 0.9696, 0.5555, 0.7442], ["O", 0.4412, 0.9604, 0.9565], ["O", 0.1183, 0.0803, 0.8136], ["O", 0.8212, 0.1548, 0.9616], ["O", 0.3585, 0.9009, 0.7008], ["O", 0.6306, 0.8709, 0.8212], ["O", 0.2936, 0.623, 0.7151], ["Al", 0.1354, 0.8572, 0.8863], ["Al", 0.8588, 0.8818, 0.6739], ["O", 0.6493, 0.1962, 0.9123], ["Al", 0.4818, 0.6149, 0.8391], ["O", 0.1286, 0.3039, 0.6547], ["O", 0.4262, 0.2322, 0.8218], ["O", 0.7398, 0.0082, 0.9092], ["O", 0.2946, 0.1269, 0.9606], ["Al", 0.662, 0.3271, 0.8879], ["O", 0.3197, 0.2275, 0.6542], ["O", 0.1895, 0.7416, 0.87], ["O", 0.1973, 0.9835, 0.9156], ["O", 0.5693, 0.6554, 0.7416], ["O", 0.5715, 0.1879, 0.8618], ["O", 0.8283, 0.4023, 0.7308], ["O", 0.838, 0.7269, 0.6544], ["O", 0.9258, 0.9983, 0.8587], ["O", 0.5076, 0.4736, 0.9602], ["Al", 0.3597, 0.4927, 0.9389], ["O", 0.3568, 0.6662, 0.8387], ["O", 0.9609, 0.7547, 0.8587], ["O", 0.1838, 0.3796, 0.9608], ["O", 0.4004, 0.4642, 0.865], ["O", 0.6096, 0.4507, 0.708], ["O", 0.5535, 0.4176, 0.7658], ["O", 0.7243, 0.8793, 0.7629], ["Al", 0.8225, 0.061, 0.7727], ["Lu", 0.799, 0.3288, 0.8316], ["Al", 0.7037, 0.01, 0.6785], ["Al", 0.0013, 0.6671, 0.9446], ["Al", 0.2509, 0.1138, 0.7239], ["Al", 0.1626, 0.1292, 0.9321], ["O", 0.8587, 0.1875, 0.7453], ["O", 0.0646, 0.3387, 0.7093], ["Al", 0.7077, 0.3603, 0.7008], ["Al", 0.8084, 0.9543, 0.8294], ["O", 0.8842, 0.6131, 0.7701], ["O", 0.6468, 0.6599, 0.8589], ["Lu", 0.5316, 0.8222, 0.929], ["O", 0.7752, 0.7526, 0.7029], ["O", 0.2874, 0.303, 0.9159], ["O", 0.0535, 0.6571, 0.7126], ["O", 0.8932, 0.1199, 0.8096], ["Al", 0.9254, 0.1295, 0.8817], ["Al", 0.5711, 0.7292, 0.7772], ["O", 0.1938, 0.3605, 0.8086], ["Al", 0.4885, 0.0811, 0.6919], ["O", 0.8467, 0.0109, 0.7015], ["O", 0.9975, 0.5388, 0.8303], ["Lu", 0.0811, 0.9618, 0.772]]}, "structure_after_r2scan": {"lattice_angstrom": [[9.567, 5.524, 0.0], [-9.567, 5.524, 0.0], [0.0, 0.0, 45.355]], "sites_fractional": [["Ga", 0.0024, 0.499, 0.6164], ["Ga", 0.1624, 0.8281, 0.622], ["Ga", 0.0017, 0.9998, 0.6151], ["Ga", 0.1677, 0.3344, 0.615], ["Ga", 0.3398, 0.6727, 0.6202], ["Ga", 0.3349, 0.1731, 0.6166], ["Ga", 0.5068, 0.5045, 0.6187], ["Ga", 0.6702, 0.8387, 0.6165], ["Ga", 0.5068, 0.0007, 0.6218], ["Ga", 0.6576, 0.3278, 0.6241], ["Ga", 0.8334, 0.674, 0.6167], ["Ga", 0.8338, 0.1688, 0.6187], ["N", 0.1691, 0.6687, 0.6051], ["N", 0.3338, 0.9986, 0.6088], ["N", 0.1671, 0.167, 0.6021], ["N", 0.3373, 0.5031, 0.6054], ["N", 0.5041, 0.8395, 0.6039], ["N", 0.5042, 0.3358, 0.604], ["N", 0.6666, 0.6712, 0.6028], ["N", 0.8388, 0.0073, 0.6028], ["N", 0.6671, 0.1703, 0.6059], ["N", 0.8295, 0.4985, 0.6074], ["N", 0.0059, 0.8344, 0.6033], ["N", 0.9987, 0.3333, 0.603], ["Ga", 0.1679, 0.6679, 0.5619], ["Ga", 0.3334, 0.9987, 0.563], ["Ga", 0.1667, 0.1666, 0.56], ["Ga", 0.335, 0.5016, 0.5618], ["Ga", 0.5005, 0.8347, 0.5615], ["Ga", 0.5019, 0.3343, 0.5616], ["Ga", 0.6661, 0.6673, 0.5607], ["Ga", 0.8339, 0.0015, 0.5606], ["Ga", 0.6663, 0.1676, 0.5626], ["Ga", 0.8311, 0.4984, 0.5626], ["Ga", 0.0016, 0.8333, 0.5609], ["Ga", 0.9989, 0.3325, 0.5605], ["N", 0.0, 0.5, 0.5473], ["N", 0.1667, 0.8333, 0.5473], ["N", 0.0, 0.0, 0.5473], ["N", 0.1667, 0.3333, 0.5473], ["N", 0.3333, 0.6667, 0.5473], ["N", 0.3333, 0.1667, 0.5473], ["N", 0.5, 0.5, 0.5473], ["N", 0.6667, 0.8333, 0.5473], ["N", 0.5, 0.0, 0.5473], ["N", 0.6667, 0.3333, 0.5473], ["N", 0.8333, 0.6667, 0.5473], ["N", 0.8333, 0.1667, 0.5473], ["Ga", 0.0, 0.5, 0.5041], ["Ga", 0.1667, 0.8333, 0.5041], ["Ga", 0.0, 0.0, 0.5041], ["Ga", 0.1667, 0.3333, 0.5041], ["Ga", 0.3333, 0.6667, 0.5041], ["Ga", 0.3333, 0.1667, 0.5041], ["Ga", 0.5, 0.5, 0.5041], ["Ga", 0.6667, 0.8333, 0.5041], ["Ga", 0.5, 0.0, 0.5041], ["Ga", 0.6667, 0.3333, 0.5041], ["Ga", 0.8333, 0.6667, 0.5041], ["Ga", 0.8333, 0.1667, 0.5041], ["N", 0.1667, 0.6667, 0.49], ["N", 0.3333, 1.0, 0.49], ["N", 0.1667, 0.1667, 0.49], ["N", 0.3333, 0.5, 0.49], ["N", 0.5, 0.8333, 0.49], ["N", 0.5, 0.3333, 0.49], ["N", 0.6667, 0.6667, 0.49], ["N", 0.8333, 1.0, 0.49], ["N", 0.6667, 0.1667, 0.49], ["N", 0.8333, 0.5, 0.49], ["N", 0.0, 0.8333, 0.49], ["N", 1.0, 0.3333, 0.49], ["Ga", 0.1667, 0.6667, 0.4468], ["Ga", 0.3333, 1.0, 0.4468], ["Ga", 0.1667, 0.1667, 0.4468], ["Ga", 0.3333, 0.5, 0.4468], ["Ga", 0.5, 0.8333, 0.4468], ["Ga", 0.5, 0.3333, 0.4468], ["Ga", 0.6667, 0.6667, 0.4468], ["Ga", 0.8333, 1.0, 0.4468], ["Ga", 0.6667, 0.1667, 0.4468], ["Ga", 0.8333, 0.5, 0.4468], ["Ga", 0.0, 0.8333, 0.4468], ["Ga", 1.0, 0.3333, 0.4468], ["N", 0.0, 0.5, 0.4327], ["N", 0.1667, 0.8333, 0.4327], ["N", 0.0, 0.0, 0.4327], ["N", 0.1667, 0.3333, 0.4327], ["N", 0.3333, 0.6667, 0.4327], ["N", 0.3333, 0.1667, 0.4327], ["N", 0.5, 0.5, 0.4327], ["N", 0.6667, 0.8333, 0.4327], ["N", 0.5, 0.0, 0.4327], ["N", 0.6667, 0.3333, 0.4327], ["N", 0.8333, 0.6667, 0.4327], ["N", 0.8333, 0.1667, 0.4327], ["Ga", 0.0, 0.5, 0.3896], ["Ga", 0.1667, 0.8333, 0.3896], ["Ga", 0.0, 0.0, 0.3896], ["Ga", 0.1667, 0.3333, 0.3896], ["Ga", 0.3333, 0.6667, 0.3896], ["Ga", 0.3333, 0.1667, 0.3896], ["Ga", 0.5, 0.5, 0.3896], ["Ga", 0.6667, 0.8333, 0.3896], ["Ga", 0.5, 0.0, 0.3896], ["Ga", 0.6667, 0.3333, 0.3896], ["Ga", 0.8333, 0.6667, 0.3896], ["Ga", 0.8333, 0.1667, 0.3896], ["N", 0.1667, 0.6667, 0.3755], ["N", 0.3333, 1.0, 0.3755], ["N", 0.1667, 0.1667, 0.3755], ["N", 0.3333, 0.5, 0.3755], ["N", 0.5, 0.8333, 0.3755], ["N", 0.5, 0.3333, 0.3755], ["N", 0.6667, 0.6667, 0.3755], ["N", 0.8333, 1.0, 0.3755], ["N", 0.6667, 0.1667, 0.3755], ["N", 0.8333, 0.5, 0.3755], ["N", 0.0, 0.8333, 0.3755], ["N", 1.0, 0.3333, 0.3755], ["H", 0.3333, 1.0, 0.353], ["H", 0.1667, 0.1667, 0.353], ["H", 0.3333, 0.5, 0.353], ["H", 0.5, 0.8333, 0.353], ["H", 0.6667, 0.6667, 0.353], ["H", 0.6667, 0.1667, 0.353], ["H", 0.8333, 0.5, 0.353], ["H", 0.0, 0.8333, 0.353], ["H", 1.0, 0.3333, 0.353], ["Ga", 0.0029, 0.5009, 0.001], ["Ga", 0.1607, 0.8259, 0.0029], ["Ga", 0.0009, 0.0018, 0.0003], ["Ga", 0.164, 0.3347, 0.0006], ["Ga", 0.3377, 0.6626, 0.9982], ["Ga", 0.3271, 0.1638, 0.0001], ["Ga", 0.496, 0.4949, 0.001], ["Ga", 0.6703, 0.8358, 0.9984], ["Ga", 0.4883, 0.9906, 0.9972], ["Ga", 0.6674, 0.3294, 0.0014], ["Ga", 0.8287, 0.6624, 0.0001], ["Ga", 0.8284, 0.1606, 0.0023], ["N", 0.1716, 0.6643, 0.0146], ["N", 0.3282, 0.9964, 0.0143], ["N", 0.1657, 0.1695, 0.0148], ["N", 0.3331, 0.4973, 0.0151], ["N", 0.5012, 0.833, 0.0128], ["N", 0.4988, 0.3278, 0.0141], ["N", 0.6644, 0.665, 0.0132], ["N", 0.8335, 0.998, 0.0153], ["N", 0.6575, 0.1583, 0.0135], ["N", 0.8343, 0.4989, 0.0146], ["N", 0.9939, 0.8298, 0.0142], ["N", 0.9953, 0.3314, 0.0144], ["Ga", 0.1684, 0.6662, 0.0574], ["Ga", 0.3338, 0.0002, 0.0571], ["Ga", 0.1667, 0.1674, 0.0573], ["Ga", 0.3333, 0.5001, 0.0574], ["Ga", 0.5003, 0.8336, 0.0561], ["Ga", 0.4994, 0.3323, 0.0572], ["Ga", 0.6665, 0.6672, 0.0568], ["Ga", 0.8332, 0.9991, 0.0575], ["Ga", 0.6644, 0.1647, 0.057], ["Ga", 0.8338, 0.5003, 0.0575], ["Ga", 0.9986, 0.8331, 0.0574], ["Ga", 0.9998, 0.3333, 0.0574], ["N", 0.0, 0.5, 0.0714], ["N", 0.1667, 0.8333, 0.0714], ["N", 0.0, 0.0, 0.0714], ["N", 0.1667, 0.3333, 0.0714], ["N", 0.3333, 0.6667, 0.0714], ["N", 0.3333, 0.1667, 0.0714], ["N", 0.5, 0.5, 0.0714], ["N", 0.6667, 0.8333, 0.0714], ["N", 0.5, 0.0, 0.0714], ["N", 0.6667, 0.3333, 0.0714], ["N", 0.8333, 0.6667, 0.0714], ["N", 0.8333, 0.1667, 0.0714], ["Ga", 0.0, 0.5, 0.1145], ["Ga", 0.1667, 0.8333, 0.1145], ["Ga", 0.0, 0.0, 0.1145], ["Ga", 0.1667, 0.3333, 0.1145], ["Ga", 0.3333, 0.6667, 0.1145], ["Ga", 0.3333, 0.1667, 0.1145], ["Ga", 0.5, 0.5, 0.1145], ["Ga", 0.6667, 0.8333, 0.1145], ["Ga", 0.5, 0.0, 0.1145], ["Ga", 0.6667, 0.3333, 0.1145], ["Ga", 0.8333, 0.6667, 0.1145], ["Ga", 0.8333, 0.1667, 0.1145], ["N", 0.1667, 0.6667, 0.1286], ["N", 0.3333, 1.0, 0.1286], ["N", 0.1667, 0.1667, 0.1286], ["N", 0.3333, 0.5, 0.1286], ["N", 0.5, 0.8333, 0.1286], ["N", 0.5, 0.3333, 0.1286], ["N", 0.6667, 0.6667, 0.1286], ["N", 0.8333, 1.0, 0.1286], ["N", 0.6667, 0.1667, 0.1286], ["N", 0.8333, 0.5, 0.1286], ["N", 0.0, 0.8333, 0.1286], ["N", 1.0, 0.3333, 0.1286], ["Ga", 0.1667, 0.6667, 0.1718], ["Ga", 0.3333, 1.0, 0.1718], ["Ga", 0.1667, 0.1667, 0.1718], ["Ga", 0.3333, 0.5, 0.1718], ["Ga", 0.5, 0.8333, 0.1718], ["Ga", 0.5, 0.3333, 0.1718], ["Ga", 0.6667, 0.6667, 0.1718], ["Ga", 0.8333, 1.0, 0.1718], ["Ga", 0.6667, 0.1667, 0.1718], ["Ga", 0.8333, 0.5, 0.1718], ["Ga", 0.0, 0.8333, 0.1718], ["Ga", 1.0, 0.3333, 0.1718], ["N", 0.0, 0.5, 0.1859], ["N", 0.1667, 0.8333, 0.1859], ["N", 0.0, 0.0, 0.1859], ["N", 0.1667, 0.3333, 0.1859], ["N", 0.3333, 0.6667, 0.1859], ["N", 0.3333, 0.1667, 0.1859], ["N", 0.5, 0.5, 0.1859], ["N", 0.6667, 0.8333, 0.1859], ["N", 0.5, 0.0, 0.1859], ["N", 0.6667, 0.3333, 0.1859], ["N", 0.8333, 0.6667, 0.1859], ["N", 0.8333, 0.1667, 0.1859], ["Ga", 0.0, 0.5, 0.2291], ["Ga", 0.1667, 0.8333, 0.2291], ["Ga", 0.0, 0.0, 0.2291], ["Ga", 0.1667, 0.3333, 0.2291], ["Ga", 0.3333, 0.6667, 0.2291], ["Ga", 0.3333, 0.1667, 0.2291], ["Ga", 0.5, 0.5, 0.2291], ["Ga", 0.6667, 0.8333, 0.2291], ["Ga", 0.5, 0.0, 0.2291], ["Ga", 0.6667, 0.3333, 0.2291], ["Ga", 0.8333, 0.6667, 0.2291], ["Ga", 0.8333, 0.1667, 0.2291], ["N", 0.1667, 0.6667, 0.2432], ["N", 0.3333, 1.0, 0.2432], ["N", 0.1667, 0.1667, 0.2432], ["N", 0.3333, 0.5, 0.2432], ["N", 0.5, 0.8333, 0.2432], ["N", 0.5, 0.3333, 0.2432], ["N", 0.6667, 0.6667, 0.2432], ["N", 0.8333, 1.0, 0.2432], ["N", 0.6667, 0.1667, 0.2432], ["N", 0.8333, 0.5, 0.2432], ["N", 0.0, 0.8333, 0.2432], ["N", 1.0, 0.3333, 0.2432], ["H", 0.3333, 1.0, 0.2657], ["H", 0.1667, 0.1667, 0.2657], ["H", 0.3333, 0.5, 0.2657], ["H", 0.5, 0.8333, 0.2657], ["H", 0.6667, 0.6667, 0.2657], ["H", 0.6667, 0.1667, 0.2657], ["H", 0.8333, 0.5, 0.2657], ["H", 0.0, 0.8333, 0.2657], ["H", 1.0, 0.3333, 0.2657], ["O", 0.7813, 0.1524, 0.8623], ["O", 0.9997, 0.0275, 0.9608], ["O", 0.4281, 0.7686, 0.779], ["O", 0.8538, 0.8199, 0.8156], ["O", 0.1354, 0.9252, 0.7256], ["O", 0.8147, 0.5111, 0.6782], ["O", 0.9197, 0.3372, 0.919], ["Al", 0.7085, 0.468, 0.7828], ["Al", 0.6294, 0.0652, 0.8853], ["O", 0.581, 0.8681, 0.7047], ["Al", 0.6494, 0.4744, 0.9458], ["O", 0.9927, 0.11, 0.9144], ["Al", 0.7686, 0.2547, 0.9394], ["O", 0.3725, 0.6483, 0.9592], ["O", 0.5547, 0.5054, 0.6576], ["O", 0.0242, 0.4851, 0.6578], ["Al", 0.9935, 0.6061, 0.6762], ["O", 0.4154, 0.9393, 0.829], ["O", 0.0039, 0.6803, 0.9072], ["Al", 0.0643, 0.1961, 0.8248], ["Al", 0.0774, 0.4289, 0.9363], ["Al", 0.0486, 0.9035, 0.8337], ["Al", 0.4015, 0.7626, 0.6941], ["Al", 0.0004, 0.3283, 0.673], ["O", 0.5925, 0.2819, 0.6647], ["Lu", 0.3507, 0.3069, 0.7912], ["O", 0.6447, 0.0647, 0.7787], ["Al", 0.2462, 0.4489, 0.7181], ["O", 0.0901, 0.8136, 0.8049], ["O", 0.4838, 0.5713, 0.802], ["O", 0.6272, 0.1763, 0.716], ["O", 0.3728, 0.7088, 0.658], ["O", 0.2679, 0.1366, 0.7615], ["O", 0.1307, 0.1523, 0.7072], ["Al", 0.2213, 0.3595, 0.8856], ["Al", 0.2807, 0.9684, 0.9469], ["Al", 0.3499, 0.7968, 0.8565], ["Al", 0.9767, 0.1511, 0.725], ["Al", 0.5193, 0.9239, 0.8], ["O", 0.7186, 0.8909, 0.6548], ["O", 0.4734, 0.8923, 0.8859], ["O", 0.1351, 0.8119, 0.962], ["Lu", 0.2616, 0.5519, 0.788], ["O", 0.0738, 0.2503, 0.8632], ["O", 0.7316, 0.5141, 0.8204], ["Al", 0.388, 0.081, 0.8423], ["Al", 0.5366, 0.5317, 0.8886], ["O", 0.2083, 0.9757, 0.8574], ["Al", 0.6786, 0.8111, 0.726], ["O", 0.6991, 0.868, 0.9585], ["O", 0.2125, 0.4842, 0.9101], ["O", 0.8356, 0.1879, 0.661], ["O", 0.0865, 0.5707, 0.7724], ["Al", 0.8478, 0.0253, 0.941], ["Al", 0.7222, 0.2225, 0.7526], ["Al", 0.175, 0.8269, 0.7027], ["O", 0.9774, 0.0613, 0.7573], ["O", 0.5537, 0.0214, 0.6622], ["O", 0.6096, 0.4395, 0.9071], ["O", 0.3051, 0.4342, 0.754], ["Al", 0.7823, 0.6705, 0.8387], ["O", 0.6897, 0.3444, 0.9599], ["O", 0.0197, 0.0051, 0.6563], ["O", 0.3886, 0.163, 0.701], ["Al", 0.01, 0.6337, 0.7991], ["O", 0.3681, 0.4036, 0.7032], ["Al", 0.9833, 0.5954, 0.8682], ["O", 0.1164, 0.7793, 0.6635], ["O", 0.0246, 0.5303, 0.9599], ["O", 0.4957, 0.6151, 0.9153], ["Al", 0.7105, 0.5963, 0.6805], ["O", 0.7415, 0.3272, 0.7852], ["Al", 0.4883, 0.4725, 0.7356], ["O", 0.8188, 0.6245, 0.958], ["O", 0.8102, 0.4381, 0.8729], ["Al", 0.1517, 0.1687, 0.6694], ["Al", 0.4595, 0.3388, 0.6797], ["Al", 0.9645, 0.5493, 0.7442], ["O", 0.4312, 0.9543, 0.9568], ["O", 0.1035, 0.0646, 0.8147], ["O", 0.8118, 0.1506, 0.9619], ["O", 0.3542, 0.898, 0.7009], ["O", 0.6246, 0.8569, 0.817], ["O", 0.2889, 0.6192, 0.7145], ["Al", 0.1258, 0.8468, 0.8867], ["Al", 0.8559, 0.8825, 0.6746], ["O", 0.6365, 0.1893, 0.9132], ["Al", 0.4645, 0.5941, 0.8393], ["O", 0.1224, 0.2984, 0.6547], ["O", 0.4162, 0.2156, 0.8207], ["O", 0.7277, 0.0041, 0.9098], ["O", 0.2841, 0.1203, 0.9607], ["Al", 0.649, 0.3189, 0.8885], ["O", 0.3174, 0.2268, 0.6542], ["O", 0.179, 0.7299, 0.8705], ["O", 0.1859, 0.9757, 0.9156], ["O", 0.5613, 0.6504, 0.7435], ["O", 0.5555, 0.1775, 0.8631], ["O", 0.8244, 0.398, 0.7302], ["O", 0.8348, 0.7271, 0.6548], ["O", 0.8935, 0.9735, 0.8607], ["O", 0.4969, 0.4688, 0.9605], ["Al", 0.3463, 0.4853, 0.9388], ["O", 0.3496, 0.6571, 0.8391], ["O", 0.9512, 0.7428, 0.8583], ["O", 0.1733, 0.3758, 0.961], ["O", 0.3848, 0.4488, 0.8657], ["O", 0.6059, 0.4483, 0.7079], ["O", 0.5484, 0.4107, 0.7652], ["O", 0.7207, 0.8764, 0.7626], ["Al", 0.8181, 0.0565, 0.7728], ["Lu", 0.7853, 0.3205, 0.8317], ["Al", 0.701, 0.0092, 0.6788], ["Al", 0.9917, 0.6623, 0.9447], ["Al", 0.2468, 0.1094, 0.7244], ["Al", 0.1495, 0.1206, 0.9319], ["O", 0.8562, 0.1855, 0.7458], ["O", 0.0604, 0.3361, 0.7092], ["Al", 0.7038, 0.3575, 0.7006], ["Al", 0.7997, 0.9391, 0.8285], ["O", 0.879, 0.6065, 0.7702], ["O", 0.6315, 0.6444, 0.8587], ["Lu", 0.5223, 0.8162, 0.9289], ["O", 0.7667, 0.7503, 0.7031], ["O", 0.2742, 0.2934, 0.9164], ["O", 0.0494, 0.6534, 0.7129], ["O", 0.8852, 0.1081, 0.81], ["Al", 0.9061, 0.1133, 0.8814], ["Al", 0.5686, 0.7303, 0.7798], ["O", 0.1891, 0.3515, 0.8088], ["Al", 0.4838, 0.0775, 0.6921], ["O", 0.8479, 0.015, 0.7006], ["O", 0.9863, 0.5281, 0.8308], ["Lu", 0.0743, 0.9536, 0.772]]}, "definitions": "The barrier for holes is the channel's valence edge less the insulator's, and that for electrons is the insulator's conduction edge less the channel's. By our own rule, the glass's valence edge passes over one filled level for every 20 anions, which in oxides usually puts it 0.2 to 0.7 eV under the highest, and with nitrogen can put it further. Its conduction edge passes over up to as many empty levels that are spread over fewer than ten atoms.", "run_times": ["r²SCAN and HSE06 on the channel's crystal (4 atoms): 11 s on 16 vCPUs (Intel Xeon).", "melt, quench and vibrations of the glass with PET-MAD, 6 runs (120 atoms): 3,182 to 3,355 s each on 4 vCPUs (AMD EPYC).", "r²SCAN relaxation of the glass in the DFT code, 6 runs (120 atoms): 124 to 582 s each on 16 vCPUs (AMD EPYC, Intel Xeon).", "levels of the glass in the DFT code, once with HSE06 and twice with dielectric-dependent PBE0, 6 runs (120 atoms): 195 to 368 s each on 16 vCPUs (AMD EPYC, Intel Xeon).", "melt and quench of the insulator on the channel with PET-MAD, 10 runs (302 atoms): 907 to 1,875 s each on 16 vCPUs (AMD EPYC, Intel Xeon).", "r²SCAN relaxation of the stack in the DFT code, 10 runs (392 atoms): 325 to 729 s each on 16 vCPUs (AMD EPYC, Intel Xeon)."]}